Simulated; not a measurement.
{"formula": "Ag2SbTe3", "space_group": "Immm", "property": "orbital make-up of the electronic states", "method": {"name": "r²SCAN+rVV10, with Löwdin's projections of the states", "program": "our DFT code", "known_error": "In our tests on 61 crystals, our DFT code and VASP agreed within 0.05 eV on a centre and 1 point on a share nine times in ten, but another choice of orbitals often changes a share by 10 to 60% of itself, and typically moves a centre by 0.1 eV, or by 0.3 for an early metal's d and 0.7 for a metal's p."}, "notes": ["Our DFT code projects the states on free atoms' orbitals, made orthogonal by Löwdin's method, and our own script averages over energy, so counts and shares are approximate.", "A shell's centre is the mean energy of the middle 80% of its filled states, over all its element's atoms, and its marks are the means around their 10% and 90% points. Its count includes its share of the bonds, so a formally empty shell has one too.", "Energies are from the Fermi level, and states are counted down to −12 eV, or −17 for Sb 5s, Sb 5p, Te 5s and Te 5p. A shell may have gaps between its marks, so its centre is a mean and needn't be a level. Weight in a distant band can pull a mark far out, and the centre too.", "Densities of states are of both spins, and are converged to about 5%, except beside narrow peaks and in dips. Those at the Fermi level are averaged over about 0.1 eV, so beside a steep edge they take in its tail.", "The rest of the states lies in shells that aren't named, such as most elements' outer s, or in no orbital, as between the atoms. Most metals' empty p shells aren't projected on, so their neighbours' counts and shares take in part of that weight.", "These states are calculated without spin–orbit coupling, which would split Sb 5p and Te 5p."], "values": {"filled_shells": {"Ag 4d": {"electrons_per_atom": 9.8, "centre_eV": -4.31, "lower_mark_eV": -5.1, "upper_mark_eV": -3.1}, "Sb 5s": {"electrons_per_atom": 1.8, "centre_eV": -9.23, "lower_mark_eV": -12.7, "upper_mark_eV": -2.9}, "Sb 5p": {"electrons_per_atom": 2.8, "centre_eV": null, "lower_mark_eV": null, "upper_mark_eV": -1.1}, "Te 5s": {"electrons_per_atom": 1.9, "centre_eV": -11.33, "lower_mark_eV": -12.5, "upper_mark_eV": -6.5}, "Te 5p": {"electrons_per_atom": 4.4, "centre_eV": -2.91, "lower_mark_eV": -5.6, "upper_mark_eV": -0.6}}, "states_at_the_fermi_level_per_eV_per_atom": 0.51, "mean_states_per_eV_per_atom_in_ranges_from_the_fermi_level": {"−1.5 to 0 eV": 0.59, "−0.3 to 0 eV": 0.53, "0 to 0.3 eV": 0.42, "0 to 1.5 eV": 0.26}, "shares_at_the_fermi_level_percent": {"Te 5p": 70, "Ag 4d": 12, "Sb 5p": 9, "Sb 5s": 3, "Te 5s": 2, "the rest": 4}, "states_at_the_fermi_level_per_eV_per_atom_of_its_element": {"Ag 4d": 0.19, "Sb 5s": 0.078, "Sb 5p": 0.28, "Te 5s": 0.018, "Te 5p": 0.71}}, "structure": {"cell": {"a": 4.224, "b": 5.944, "c": 12.628}, "sites": [["Ag", "4i", 0, 0, 0.3387], ["Sb", "2a", 0, 0, 0], ["Te", "2d", 0.5, 0, 0.5], ["Te", "4j", 0.5, 0, 0.1728]], "relaxed_in": "r²SCAN+rVV10", "starting_structure": "a calculated one from the Alexandria database"}, "ground_state": {"method": "r²SCAN+rVV10", "program": "our DFT code", "energy_above_hull_meV_per_atom": 22, "magnetic_order": "none"}, "notes_on_the_results": {"notes": ["Part of Sb 5p lies far down, among the s bands, which pull its lower mark down to −10.0 eV, and can pull its centre too, which comes out at −4.06 eV, so neither is given as a value.", "Within 1.5 eV of the Fermi level the density of states, per eV and atom and averaged over about 0.1 eV, is highest (0.66) at −0.95 eV. Within 1.5 eV of the Fermi level it is lowest (0.15) at +0.55 eV."]}, "run_times": {"this_property": ["Our DFT code, r²SCAN+rVV10 single point with density of states (6 atoms, 9×9×9 k-mesh, 16×16×16 k-mesh for the density of states): 36 s on 16 vCPUs (AMD EPYC)."]}}